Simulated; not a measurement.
{"formula": "DyRu2SiC", "space_group": "Cmcm", "property": "Bader charges", "method": {"name": "r²SCAN, with Bader's analysis of the density", "program": "our DFT code", "known_error": "In our tests on ten compounds of lanthanides with 4f in the core, our DFT code's charge on the lanthanide was 0.03 to 0.08 e higher than VASP's, and no other element's differed by more."}, "notes": ["A Bader charge is not an oxidation state: in a salt it's usually smaller, and in an alloy it also counts how the atoms share the space.", "Our own script averages the atoms' charges, and gives any maximum of the density on a bond between two like atoms of a non-metal or metalloid to those atoms.", "Electrons between the atoms, as in an electride, count as an atom's unless the density has a maximum there.", "The remaining notes are on the crystal's structure and ground state.", "Dy is calculated as trivalent, with its 4f electrons held in the core, so their moment and levels are left out. Its PAW file is pslibrary's, regenerated with an added f projector that was set by agreement with VASP."], "structure": {"cell": {"a": 3.794, "b": 11.046, "c": 7.105}, "sites": [["Dy", "4c", 0, 0.452, 0.25], ["Ru", "8f", 0, 0.164, 0.0568], ["Si", "4c", 0, 0.7306, 0.25], ["C", "4a", 0, 0, 0]], "relaxed_in": "r²SCAN", "starting_structure": "a calculated one from the Materials Project"}, "values": {"mean_charges_e": {"Dy": 1.76, "Ru": -0.41, "Si": 0.21, "C": -1.16}, "mean_basin_volumes_Å3": {"Dy": 15.0, "Ru": 17.1, "Si": 13.2, "C": 11.9}}, "ground_state": {"method": "r²SCAN", "program": "our DFT code", "energy_above_hull_meV_per_atom": 0, "magnetic_order_without_4f_moments": "none"}, "run_times": {"this_property": ["Our DFT code, r²SCAN single point with Bader charges (10 atoms, 600 k-points): 56 s on 4 vCPUs (AMD EPYC)."]}}